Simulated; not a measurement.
{"formula": "Cr2MoO6", "space_group": "P4_2/mnm", "property": "infrared spectrum", "method": {"name": "r²SCAN+U (U = 1 eV on Cr and 2.7 eV on Mo), from the harmonic vibrations at Γ and the Born charges, with those charges from Berry phases, and with the electronic permittivity in HSE06", "program": "dft", "known_error": "In our tests of r²SCAN on 200 measured infrared and Raman lines of 41 crystals, half of the frequencies were within 1.6% and nine in ten within 7%, soft ones worst, but no intensity was compared with a measurement; none of those tests was on a magnet."}, "notes": ["In our tests HSE06's electronic permittivity was 5% below the measured one in MnO, and 7 to 25% below PBEsol+U's in four oxides.", "By symmetry, the optical modes are 4A1g + 2B1g + 4B2g + 6Eg, seen in Raman spectra alone; 4A2u + 8Eu, seen in infrared spectra alone; and A1u + 2A2g + 5B1u + B2u, seen in neither.", "Only a few kinds of bond are examined in naming a mode's motion, so it may also stretch others.", "The lines are at their harmonic, transverse frequencies. Stability away from Γ wasn't calculated. Intensities are areas, averaged over directions and for a mole of the formula as it's written. A relative one has the largest as 100, and is null where symmetry forbids the line. Brackets give the direction of the field that is absorbed. Only the main shares of the kinetic energy are given.", "The remaining notes are on the crystal's structure and ground state.", "In our tests on oxides, the gap in r²SCAN with a U missed measured ones by 0.5 eV on average, and was about as often too wide as too narrow.", "r²SCAN+U can choose the wrong magnetic order, or give one to a crystal that really has none."], "values": {"infrared_active_lines": 12, "strongest_line_cm-1": 593, "its_intensity_km_per_mol": 4259, "total_intensity_km_per_mol": 13249, "highest_polar_longitudinal_frequency_cm-1": 804, "lines": [{"frequency_cm-1": 105, "symmetry": "Eu (⊥ c)", "relative_intensity": 0, "raman_active": false, "kinetic_energy": "Mo 65%, Cr 25%"}, {"frequency_cm-1": 146, "symmetry": "B1g", "relative_intensity": null, "raman_active": true, "kinetic_energy": "O 100%"}, {"frequency_cm-1": 207, "symmetry": "Eg", "relative_intensity": null, "raman_active": true, "kinetic_energy": "Cr 81%, O 19%"}, {"frequency_cm-1": 214, "symmetry": "B1u", "relative_intensity": null, "raman_active": false, "kinetic_energy": "Mo 46%, Cr 43%"}, {"frequency_cm-1": 250, "symmetry": "A2g", "relative_intensity": null, "raman_active": false, "kinetic_energy": "O 100%"}, {"frequency_cm-1": 264, "symmetry": "B1u", "relative_intensity": null, "raman_active": false, "kinetic_energy": "Mo 37%, Cr 36%, O 27%"}, {"frequency_cm-1": 267, "symmetry": "A1u", "relative_intensity": null, "raman_active": false, "kinetic_energy": "O 100%"}, {"frequency_cm-1": 281, "symmetry": "Eu (⊥ c)", "relative_intensity": 21, "raman_active": false, "kinetic_energy": "Mo 58%, O 23%, Cr 19%"}, {"frequency_cm-1": 290, "symmetry": "Eg", "relative_intensity": null, "raman_active": true, "kinetic_energy": "Cr 88%"}, {"frequency_cm-1": 315, "symmetry": "Eu (⊥ c)", "relative_intensity": 10, "raman_active": false, "kinetic_energy": "O 87%"}, {"frequency_cm-1": 318, "symmetry": "A2u (∥ c)", "relative_intensity": 35, "raman_active": false, "kinetic_energy": "Mo 61%, O 30%"}, {"frequency_cm-1": 334, "symmetry": "Eg", "relative_intensity": null, "raman_active": true, "kinetic_energy": "O 91%"}, {"frequency_cm-1": 344, "symmetry": "B2g", "relative_intensity": null, "raman_active": true, "kinetic_energy": "Cr 79%, O 21%"}, {"frequency_cm-1": 351, "symmetry": "Eu (⊥ c)", "relative_intensity": 13, "raman_active": false, "kinetic_energy": "Cr 59%, Mo 25%, O 15%"}, {"frequency_cm-1": 360, "symmetry": "Eu (⊥ c)", "relative_intensity": 40, "raman_active": false, "kinetic_energy": "O 68%, Cr 32%"}, {"frequency_cm-1": 363, "symmetry": "B2u", "relative_intensity": null, "raman_active": false, "kinetic_energy": "O 100%"}, {"frequency_cm-1": 363, "symmetry": "A1g", "relative_intensity": null, "raman_active": true, "kinetic_energy": "Cr 98%"}, {"frequency_cm-1": 415, "symmetry": "A2u (∥ c)", "relative_intensity": 59, "raman_active": false, "kinetic_energy": "O 50%, Cr 49%", "motion": "stretches Cr–O"}, {"frequency_cm-1": 419, "symmetry": "B1g", "relative_intensity": null, "raman_active": true, "kinetic_energy": "O 100%"}, {"frequency_cm-1": 440, "symmetry": "A2g", "relative_intensity": null, "raman_active": false, "kinetic_energy": "O 100%"}, {"frequency_cm-1": 443, "symmetry": "B1u", "relative_intensity": null, "raman_active": false, "kinetic_energy": "O 91%", "motion": "stretches Cr–O"}, {"frequency_cm-1": 445, "symmetry": "Eg", "relative_intensity": null, "raman_active": true, "kinetic_energy": "O 86%", "motion": "stretches Cr–O"}, {"frequency_cm-1": 449, "symmetry": "Eu (⊥ c)", "relative_intensity": 7, "raman_active": false, "kinetic_energy": "O 84%", "motion": "stretches Cr–O"}, {"frequency_cm-1": 514, "symmetry": "Eu (⊥ c)", "relative_intensity": 9, "raman_active": false, "kinetic_energy": "O 90%", "motion": "stretches Mo–O and Cr–O"}, {"frequency_cm-1": 515, "symmetry": "Eg", "relative_intensity": null, "raman_active": true, "kinetic_energy": "O 95%", "motion": "stretches Cr–O"}, {"frequency_cm-1": 534, "symmetry": "A1g", "relative_intensity": null, "raman_active": true, "kinetic_energy": "O 99%", "motion": "stretches Cr–O"}, {"frequency_cm-1": 539, "symmetry": "A2u (∥ c)", "relative_intensity": 2, "raman_active": false, "kinetic_energy": "O 93%", "motion": "stretches Cr–O"}, {"frequency_cm-1": 558, "symmetry": "B1u", "relative_intensity": null, "raman_active": false, "kinetic_energy": "O 90%", "motion": "stretches Cr–O"}, {"frequency_cm-1": 593, "symmetry": "Eu (⊥ c)", "relative_intensity": 100, "raman_active": false, "kinetic_energy": "O 90%", "motion": "stretches Mo–O and Cr–O"}, {"frequency_cm-1": 607, "symmetry": "Eg", "relative_intensity": null, "raman_active": true, "kinetic_energy": "O 97%", "motion": "stretches Mo–O and Cr–O"}, {"frequency_cm-1": 622, "symmetry": "B2g", "relative_intensity": null, "raman_active": true, "kinetic_energy": "O 82%, Cr 18%", "motion": "stretches Cr–O"}, {"frequency_cm-1": 639, "symmetry": "B2g", "relative_intensity": null, "raman_active": true, "kinetic_energy": "O 98%", "motion": "stretches Mo–O"}, {"frequency_cm-1": 645, "symmetry": "A1g", "relative_intensity": null, "raman_active": true, "kinetic_energy": "O 100%", "motion": "stretches Mo–O and Cr–O"}, {"frequency_cm-1": 680, "symmetry": "A2u (∥ c)", "relative_intensity": 13, "raman_active": false, "kinetic_energy": "O 95%", "motion": "stretches Cr–O and Mo–O"}, {"frequency_cm-1": 760, "symmetry": "B1u", "relative_intensity": null, "raman_active": false, "kinetic_energy": "O 82%", "motion": "stretches Mo–O"}, {"frequency_cm-1": 798, "symmetry": "A1g", "relative_intensity": null, "raman_active": true, "kinetic_energy": "O 100%", "motion": "stretches Mo–O and Cr–O"}, {"frequency_cm-1": 811, "symmetry": "B2g", "relative_intensity": null, "raman_active": true, "kinetic_energy": "O 99%", "motion": "stretches Mo–O and Cr–O"}]}, "structure": {"cell": {"a": 4.582, "c": 8.852}, "sites": [["Cr", "4e", 0, 0, 0.3351], ["Mo", "2a", 0, 0, 0], ["O", "4f", 0.3001, 0.3001, 0], ["O", "8j", 0.3045, 0.3045, 0.3397]], "relaxed_in": "r²SCAN+U (U = 1 eV on Cr and 2.7 eV on Mo)", "starting_structure": "a guess, made by putting other elements into another crystal's structure, and relaxing or resizing it with learned potentials"}, "ground_state": {"method": "r²SCAN+U", "program": "dft", "energy_above_hull_meV_per_atom": 12, "magnetic_order": "antiferromagnetic"}, "notes_on_the_results": {"notes": ["The Born charges, as means over directions and each element's atoms, are 3.57 for Cr, 8.51 for Mo and −2.61 for O. A line's dipole needn't follow from the mean Born charges, since their principal values run from 2.76 to 4.00 for Cr and from −4.81 to −1.04 for O."]}, "run_times": {"this_property": ["r²SCAN+U finite-difference Γ-point phonons with their ground state (18 atoms, 128 k-points, spin-polarised): 3.8 min on 16 vCPUs (AMD EPYC).", "r²SCAN+U single point with Berry-phase polarisation, 13 runs (18 atoms, 320 k-points, spin-polarised): 14 to 56 s each on 16 vCPUs (AMD EPYC), summing to 7.4 min.", "HSE06 single point (18 atoms, 75 k-points, spin-polarised): 50 s on 16 vCPUs (AMD EPYC).", "HSE06 DFPT permittivity and Born charges with their ground state (18 atoms, 75 k-points, further k-points of its own for the field's response, spin-polarised): 4.3 min on 32 vCPUs (AMD EPYC).", "Together these used 5.5 vCPU-hours."]}}